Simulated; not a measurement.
{"series": "Sb on Ge in rutile GeO₂", "what_changes": "the dopant's concentration, and with it the shape of its ordered array", "about": "These values are gathered from the members' own records, and the series may have further members that aren't given here. A pair of members is compared in the methods that have both. The methods disagree on it if two put it in opposite orders, each by more than any stated margin, and it's otherwise too close to tell if one is within that margin. Signs are counted likewise. A percentage is null where the mean size is within the margin. Agreement between methods doesn't show that they're right.", "quantities": [{"quantity": "free electrons for each dopant, with holes negative", "methods_and_checks": ["Plane-wave PAW calculations in VASP 6.6.1 (our patched build) of ordered supercells with the undoped lattice, on r²SCAN's structures (with rVV10 in a layered host), with no spin–orbit coupling. Our own script unfolds their bands onto the host's."], "members": [{"member": "2.08% of the Ge sites (7.5×10²⁰ cm⁻³)", "r²SCAN": 1.0, "TASK": 1.0, "LAK": 1.0}, {"member": "4.17% of the Ge sites (1.5×10²¹ cm⁻³)", "note": "In HSE06, r²SCAN, TASK and LAK its effect on the Fermi level is uncertain.", "HSE06": 1.0, "r²SCAN": 1.0, "TASK": 1.0, "LAK": 1.0}, {"member": "6.25% of the Ge sites (2.2×10²¹ cm⁻³)", "HSE06": 1.0, "r²SCAN": 1.0, "TASK": 1.0, "LAK": 1.0}], "agreement": {"margin": 0.15, "all methods": {"on_each_member's_sign": {"agree": 3, "disagree": 0}, "on_each_pair's_order": {"agree": 0, "disagree": 0, "too_close_to_tell": 3}}, "TASK against r²SCAN": {"on_each_member's_sign": {"agree": 3, "disagree": 0}, "on_each_pair's_order": {"agree": 0, "disagree": 0, "too_close_to_tell": 3}, "mean_difference": 0.0, "mean_absolute_difference_as_percent_of_the_mean_size": 0.0, "mean_absolute_difference_in_changes_between_members_as_percent_of_their_mean_size": null}, "LAK against r²SCAN": {"on_each_member's_sign": {"agree": 3, "disagree": 0}, "on_each_pair's_order": {"agree": 0, "disagree": 0, "too_close_to_tell": 3}, "mean_difference": 0.0, "mean_absolute_difference_as_percent_of_the_mean_size": 0.0, "mean_absolute_difference_in_changes_between_members_as_percent_of_their_mean_size": null}, "HSE06 against r²SCAN": {"on_each_member's_sign": {"agree": 2, "disagree": 0}, "on_each_pair's_order": {"agree": 0, "disagree": 0, "too_close_to_tell": 1}, "mean_difference": 0.0, "mean_absolute_difference_as_percent_of_the_mean_size": 0.0, "mean_absolute_difference_in_changes_between_members_as_percent_of_their_mean_size": null}}}, {"quantity": "the change in the gap between the host's band edges, at the undoped lattice, in eV", "methods_and_checks": ["Plane-wave PAW calculations in VASP 6.6.1 (our patched build) of ordered supercells with the undoped lattice, on r²SCAN's structures (with rVV10 in a layered host), with no spin–orbit coupling. Our own script unfolds their bands onto the host's. None of these functionals has the carriers' dynamical screening, which narrows a real doped crystal's gap, and only the hybrid has part of their exchange. The gap's narrowing by carriers missed our check: for Si in β-Ga₂O₃ and Zn in GaAs, HSE06 gave only about 12% of that inferred from measurements, and the meta-GGAs about 5%. For 11 isovalent dopants in tetrahedral hosts and In₂O₃, HSE06's change of gap, with the lattice free, always had the measured sign, and a median error of 0.02 eV, or 18% (15 to 34% in the meta-GGAs). It missed our check on the differences between one host's dopants. The array's shape matters. For 147 dopants in two shapes of cell, scaled to one concentration, r²SCAN's change of gap differed by a median of 0.012 eV (28% of it), and for one in ten by over 0.04 eV, or more than its own size. The edges are the host's own, at Γ and at Γ, and each is the mean of any states that the dopant splits, at one k-point of the cell. Its own states, a split-off one or another valley may lie further into the gap."], "members": [{"member": "2.08% of the Ge sites (7.5×10²⁰ cm⁻³)", "r²SCAN": -0.033, "TASK": -0.058, "LAK": -0.032}, {"member": "4.17% of the Ge sites (1.5×10²¹ cm⁻³)", "note": "In HSE06, r²SCAN, TASK and LAK its effect on the Fermi level is uncertain.", "HSE06": -0.193, "r²SCAN": -0.046, "TASK": -0.09, "LAK": -0.044}, {"member": "6.25% of the Ge sites (2.2×10²¹ cm⁻³)", "HSE06": -0.26, "r²SCAN": -0.062, "TASK": -0.119, "LAK": -0.058}], "agreement": {"margin": 0.01, "all methods": {"on_each_member's_sign": {"agree": 3, "disagree": 0}, "on_each_pair's_order": {"agree": 3, "disagree": 0}}, "TASK against r²SCAN": {"on_each_member's_sign": {"agree": 3, "disagree": 0}, "on_each_pair's_order": {"agree": 3, "disagree": 0}, "mean_difference": -0.042, "mean_absolute_difference_as_percent_of_the_mean_size": 89.4, "mean_absolute_difference_in_changes_between_members_as_percent_of_their_mean_size": 110.3}, "LAK against r²SCAN": {"on_each_member's_sign": {"agree": 3, "disagree": 0}, "on_each_pair's_order": {"agree": 3, "disagree": 0}, "mean_difference": 0.00233, "mean_absolute_difference_as_percent_of_the_mean_size": 5.0, "mean_absolute_difference_in_changes_between_members_as_percent_of_their_mean_size": 10.3}, "HSE06 against r²SCAN": {"on_each_member's_sign": {"agree": 2, "disagree": 0}, "on_each_pair's_order": {"agree": 1, "disagree": 0}, "mean_difference": -0.173, "mean_absolute_difference_as_percent_of_the_mean_size": 319.4, "mean_absolute_difference_in_changes_between_members_as_percent_of_their_mean_size": 318.7}}}, {"quantity": "the change in the gap once the lattice is free, in eV", "methods_and_checks": ["Plane-wave PAW calculations in VASP 6.6.1 (our patched build) of ordered supercells with the undoped lattice, on r²SCAN's structures (with rVV10 in a layered host), with no spin–orbit coupling. Our own script unfolds their bands onto the host's. None of these functionals has the carriers' dynamical screening, which narrows a real doped crystal's gap, and only the hybrid has part of their exchange. The gap's narrowing by carriers missed our check: for Si in β-Ga₂O₃ and Zn in GaAs, HSE06 gave only about 12% of that inferred from measurements, and the meta-GGAs about 5%. For 11 isovalent dopants in tetrahedral hosts and In₂O₃, HSE06's change of gap, with the lattice free, always had the measured sign, and a median error of 0.02 eV, or 18% (15 to 34% in the meta-GGAs). It missed our check on the differences between one host's dopants. The array's shape matters. For 147 dopants in two shapes of cell, scaled to one concentration, r²SCAN's change of gap differed by a median of 0.012 eV (28% of it), and for one in ten by over 0.04 eV, or more than its own size. The edges are the host's own, at Γ and at Γ, and each is the mean of any states that the dopant splits, at one k-point of the cell. Its own states, a split-off one or another valley may lie further into the gap. To that is added the undoped host's change of gap, in r²SCAN, under the strain that would free the doped cell."], "members": [{"member": "2.08% of the Ge sites (7.5×10²⁰ cm⁻³)", "r²SCAN": -0.182, "TASK": -0.207, "LAK": -0.181}, {"member": "4.17% of the Ge sites (1.5×10²¹ cm⁻³)", "note": "In HSE06, r²SCAN, TASK and LAK its effect on the Fermi level is uncertain.", "HSE06": -0.486, "r²SCAN": -0.339, "TASK": -0.383, "LAK": -0.337}, {"member": "6.25% of the Ge sites (2.2×10²¹ cm⁻³)", "HSE06": -0.696, "r²SCAN": -0.497, "TASK": -0.555, "LAK": -0.493}], "agreement": {"margin": 0.01, "all methods": {"on_each_member's_sign": {"agree": 3, "disagree": 0}, "on_each_pair's_order": {"agree": 3, "disagree": 0}}, "TASK against r²SCAN": {"on_each_member's_sign": {"agree": 3, "disagree": 0}, "on_each_pair's_order": {"agree": 3, "disagree": 0}, "mean_difference": -0.0423, "mean_absolute_difference_as_percent_of_the_mean_size": 12.5, "mean_absolute_difference_in_changes_between_members_as_percent_of_their_mean_size": 10.5}, "LAK against r²SCAN": {"on_each_member's_sign": {"agree": 3, "disagree": 0}, "on_each_pair's_order": {"agree": 3, "disagree": 0}, "mean_difference": 0.00233, "mean_absolute_difference_as_percent_of_the_mean_size": 0.7, "mean_absolute_difference_in_changes_between_members_as_percent_of_their_mean_size": 1.0}, "HSE06 against r²SCAN": {"on_each_member's_sign": {"agree": 2, "disagree": 0}, "on_each_pair's_order": {"agree": 1, "disagree": 0}, "mean_difference": -0.173, "mean_absolute_difference_as_percent_of_the_mean_size": 41.4, "mean_absolute_difference_in_changes_between_members_as_percent_of_their_mean_size": 32.9}}}, {"quantity": "the Fermi level's depth into the conduction band, in eV", "methods_and_checks": ["Plane-wave PAW calculations in VASP 6.6.1 (our patched build) of ordered supercells with the undoped lattice, on r²SCAN's structures (with rVV10 in a layered host), with no spin–orbit coupling. Our own script unfolds their bands onto the host's. The rise of the absorption edge, or of the Fermi level over the valence edge, missed our check: for 10 donors in oxides and GaN, HSE06's was always above the measured one, by a median of 0.24 eV, or 82%, and the meta-GGAs' by 0.23 to 0.29 eV. It had the right order in 39 of the 41 pairs of one lab's samples that differ by over 0.05 eV. Between two shapes of cell, for 120 donors and acceptors in r²SCAN, the dopant's effect on the Fermi level differed by a median of 0.006 eV (2% of its depth), and for one in ten by over 0.04 eV (9%). Its effect on the mass differed by under 4% of the mass for nine in ten."], "members": [{"member": "2.08% of the Ge sites (7.5×10²⁰ cm⁻³)", "r²SCAN": 0.877, "TASK": 0.799, "LAK": 0.853}, {"member": "4.17% of the Ge sites (1.5×10²¹ cm⁻³)", "note": "In HSE06, r²SCAN, TASK and LAK its effect on the Fermi level is uncertain.", "HSE06": 1.323, "r²SCAN": 1.269, "TASK": 1.174, "LAK": 1.243}, {"member": "6.25% of the Ge sites (2.2×10²¹ cm⁻³)", "HSE06": 1.555, "r²SCAN": 1.495, "TASK": 1.382, "LAK": 1.471}], "agreement": {"margin": 0.03, "all methods": {"on_each_member's_sign": {"agree": 3, "disagree": 0}, "on_each_pair's_order": {"agree": 3, "disagree": 0}}, "TASK against r²SCAN": {"on_each_member's_sign": {"agree": 3, "disagree": 0}, "on_each_pair's_order": {"agree": 3, "disagree": 0}, "mean_difference": -0.0953, "mean_absolute_difference_as_percent_of_the_mean_size": 7.9, "mean_absolute_difference_in_changes_between_members_as_percent_of_their_mean_size": 5.7}, "LAK against r²SCAN": {"on_each_member's_sign": {"agree": 3, "disagree": 0}, "on_each_pair's_order": {"agree": 3, "disagree": 0}, "mean_difference": -0.0247, "mean_absolute_difference_as_percent_of_the_mean_size": 2.0, "mean_absolute_difference_in_changes_between_members_as_percent_of_their_mean_size": 0.3}, "HSE06 against r²SCAN": {"on_each_member's_sign": {"agree": 2, "disagree": 0}, "on_each_pair's_order": {"agree": 1, "disagree": 0}, "mean_difference": 0.057, "mean_absolute_difference_as_percent_of_the_mean_size": 4.1, "mean_absolute_difference_in_changes_between_members_as_percent_of_their_mean_size": 2.7}}}, {"quantity": "the electrons' optical mass, in free electron masses", "methods_and_checks": ["Plane-wave PAW calculations in VASP 6.6.1 (our patched build) of ordered supercells with the undoped lattice, on r²SCAN's structures (with rVV10 in a layered host), with no spin–orbit coupling. Our own script unfolds their bands onto the host's. The masses missed our check against measured plasma energies: for 10 pairs of host and dopant, HSE06's median error was 32%, and the meta-GGAs' 19 to 34%. In HSE06, Mo in In₂O₃ got no mass, and counts as a miss. P in Ge was within 1%, Sn in In₂O₃ about 10% too light, C in GaAs 45% too heavy, and Nb in SrTiO₃ 65% too light. Two labs' masses for Al in ZnO themselves differ by a factor of 1.8. Between two shapes of cell, for 120 donors and acceptors in r²SCAN, the dopant's effect on the Fermi level differed by a median of 0.006 eV (2% of its depth), and for one in ten by over 0.04 eV (9%). Its effect on the mass differed by under 4% of the mass for nine in ten."], "members": [{"member": "2.08% of the Ge sites (7.5×10²⁰ cm⁻³)", "r²SCAN": 0.417, "TASK": 0.438, "LAK": 0.42}, {"member": "4.17% of the Ge sites (1.5×10²¹ cm⁻³)", "note": "In HSE06, r²SCAN, TASK and LAK its effect on the Fermi level is uncertain.", "HSE06": 0.444, "r²SCAN": 0.481, "TASK": 0.486, "LAK": 0.479}, {"member": "6.25% of the Ge sites (2.2×10²¹ cm⁻³)", "HSE06": 0.517, "r²SCAN": 0.564, "TASK": 0.57, "LAK": 0.559}], "agreement": {"margin": 0.04, "all methods": {"on_each_member's_sign": {"agree": 3, "disagree": 0}, "on_each_pair's_order": {"agree": 3, "disagree": 0}}, "TASK against r²SCAN": {"on_each_member's_sign": {"agree": 3, "disagree": 0}, "on_each_pair's_order": {"agree": 3, "disagree": 0}, "mean_difference": 0.0107, "mean_absolute_difference_as_percent_of_the_mean_size": 2.2, "mean_absolute_difference_in_changes_between_members_as_percent_of_their_mean_size": 10.9}, "LAK against r²SCAN": {"on_each_member's_sign": {"agree": 3, "disagree": 0}, "on_each_pair's_order": {"agree": 3, "disagree": 0}, "mean_difference": -0.00133, "mean_absolute_difference_as_percent_of_the_mean_size": 0.7, "mean_absolute_difference_in_changes_between_members_as_percent_of_their_mean_size": 5.4}, "HSE06 against r²SCAN": {"on_each_member's_sign": {"agree": 2, "disagree": 0}, "on_each_pair's_order": {"agree": 1, "disagree": 0}, "mean_difference": -0.042, "mean_absolute_difference_as_percent_of_the_mean_size": 8.0, "mean_absolute_difference_in_changes_between_members_as_percent_of_their_mean_size": 12.0}}}, {"quantity": "the electrons' optical mass over that of the undoped host's rigid bands with as many, less one, in %", "methods_and_checks": ["Plane-wave PAW calculations in VASP 6.6.1 (our patched build) of ordered supercells with the undoped lattice, on r²SCAN's structures (with rVV10 in a layered host), with no spin–orbit coupling. Our own script unfolds their bands onto the host's. Between two shapes of cell, for 120 donors and acceptors in r²SCAN, the dopant's effect on the Fermi level differed by a median of 0.006 eV (2% of its depth), and for one in ten by over 0.04 eV (9%). Its effect on the mass differed by under 4% of the mass for nine in ten."], "members": [{"member": "2.08% of the Ge sites (7.5×10²⁰ cm⁻³)", "r²SCAN": 1.0, "TASK": 3.0, "LAK": 1.0}, {"member": "4.17% of the Ge sites (1.5×10²¹ cm⁻³)", "note": "In HSE06, r²SCAN, TASK and LAK its effect on the Fermi level is uncertain.", "HSE06": -6.0, "r²SCAN": -2.0, "TASK": -3.0, "LAK": -2.0}, {"member": "6.25% of the Ge sites (2.2×10²¹ cm⁻³)", "HSE06": -3.0, "r²SCAN": 1.0, "TASK": 2.0, "LAK": 1.0}], "agreement": {"margin": 8.0, "all methods": {"on_each_member's_sign": {"agree": 0, "disagree": 0, "too_close_to_tell": 3}, "on_each_pair's_order": {"agree": 0, "disagree": 0, "too_close_to_tell": 3}}, "TASK against r²SCAN": {"on_each_member's_sign": {"agree": 0, "disagree": 0, "too_close_to_tell": 3}, "on_each_pair's_order": {"agree": 0, "disagree": 0, "too_close_to_tell": 3}, "mean_difference": 0.667, "mean_absolute_difference_as_percent_of_the_mean_size": null, "mean_absolute_difference_in_changes_between_members_as_percent_of_their_mean_size": null}, "LAK against r²SCAN": {"on_each_member's_sign": {"agree": 0, "disagree": 0, "too_close_to_tell": 3}, "on_each_pair's_order": {"agree": 0, "disagree": 0, "too_close_to_tell": 3}, "mean_difference": 0.0, "mean_absolute_difference_as_percent_of_the_mean_size": null, "mean_absolute_difference_in_changes_between_members_as_percent_of_their_mean_size": null}, "HSE06 against r²SCAN": {"on_each_member's_sign": {"agree": 0, "disagree": 0, "too_close_to_tell": 2}, "on_each_pair's_order": {"agree": 0, "disagree": 0, "too_close_to_tell": 1}, "mean_difference": -4.0, "mean_absolute_difference_as_percent_of_the_mean_size": null, "mean_absolute_difference_in_changes_between_members_as_percent_of_their_mean_size": null}}}, {"quantity": "the rise of the vertical absorption edge with electrons, at the undoped lattice, in eV", "methods_and_checks": ["Plane-wave PAW calculations in VASP 6.6.1 (our patched build) of ordered supercells with the undoped lattice, on r²SCAN's structures (with rVV10 in a layered host), with no spin–orbit coupling. Our own script unfolds their bands onto the host's. None of these functionals has the carriers' dynamical screening, which narrows a real doped crystal's gap, and only the hybrid has part of their exchange. The rise of the absorption edge, or of the Fermi level over the valence edge, missed our check: for 10 donors in oxides and GaN, HSE06's was always above the measured one, by a median of 0.24 eV, or 82%, and the meta-GGAs' by 0.23 to 0.29 eV. It had the right order in 39 of the 41 pairs of one lab's samples that differ by over 0.05 eV."], "members": [{"member": "2.08% of the Ge sites (7.5×10²⁰ cm⁻³)", "r²SCAN": 0.991, "TASK": 0.893, "LAK": 0.969}, {"member": "4.17% of the Ge sites (1.5×10²¹ cm⁻³)", "note": "In HSE06, r²SCAN, TASK and LAK its effect on the Fermi level is uncertain.", "HSE06": 1.368, "r²SCAN": 1.457, "TASK": 1.326, "LAK": 1.436}, {"member": "6.25% of the Ge sites (2.2×10²¹ cm⁻³)", "HSE06": 1.594, "r²SCAN": 1.732, "TASK": 1.57, "LAK": 1.713}], "agreement": {"margin": 0.03, "all methods": {"on_each_member's_sign": {"agree": 3, "disagree": 0}, "on_each_pair's_order": {"agree": 3, "disagree": 0}}, "TASK against r²SCAN": {"on_each_member's_sign": {"agree": 3, "disagree": 0}, "on_each_pair's_order": {"agree": 3, "disagree": 0}, "mean_difference": -0.13, "mean_absolute_difference_as_percent_of_the_mean_size": 9.4, "mean_absolute_difference_in_changes_between_members_as_percent_of_their_mean_size": 8.6}, "LAK against r²SCAN": {"on_each_member's_sign": {"agree": 3, "disagree": 0}, "on_each_pair's_order": {"agree": 3, "disagree": 0}, "mean_difference": -0.0207, "mean_absolute_difference_as_percent_of_the_mean_size": 1.5, "mean_absolute_difference_in_changes_between_members_as_percent_of_their_mean_size": 0.4}, "HSE06 against r²SCAN": {"on_each_member's_sign": {"agree": 2, "disagree": 0}, "on_each_pair's_order": {"agree": 1, "disagree": 0}, "mean_difference": -0.113, "mean_absolute_difference_as_percent_of_the_mean_size": 7.1, "mean_absolute_difference_in_changes_between_members_as_percent_of_their_mean_size": 17.8}}}, {"quantity": "the lattice's mean linear strain over the dopants' density, in Å³", "methods_and_checks": ["r²SCAN in VASP 6.6.1 (our patched build): the stress of an ordered supercell, relaxed at the undoped lattice, over the host's stiffness. Against measured lattices, for 17 dopants in Si, Ge, diamond, GaAs, GaSb and two oxides, the median error in the strain over the dopants' density was 0.25 Å³, or 9%, with every sign right, which passed our check. In those oxides, Nb's in SrTiO₃ was 1% too large, and Sn's in In₂O₃ 37% too small. It has no layered host."], "members": [{"member": "2.08% of the Ge sites (7.5×10²⁰ cm⁻³)", "r²SCAN": 4.65}, {"member": "4.17% of the Ge sites (1.5×10²¹ cm⁻³)", "note": "In HSE06, r²SCAN, TASK and LAK its effect on the Fermi level is uncertain.", "r²SCAN": 4.6}, {"member": "6.25% of the Ge sites (2.2×10²¹ cm⁻³)", "r²SCAN": 4.57}]}]}